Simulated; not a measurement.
{"material": "amorphous Si₆₆Mg₃₄ oxynitride with 52% N", "family": "silicate glasses and oxynitrides", "design": {"base": "Si", "second": "Mg", "second_percent": 34, "third": null, "third_percent": 0, "fourth": null, "fourth_percent": 0, "nitrogen": 52}, "nominal_atomic_percent": {"Mg": 14.67, "N": 29.56, "O": 27.29, "Si": 28.48}, "method": "One cell of this glass, which learned potentials quenched from the melt and DFT then relaxed. One cell's values scatter about the glass's. Springs kept the hot anions from pairing. So fast a quench leaves more disorder than a real glass has, and the composition may really crystallise or unmix. VASP then calculated the cells in r²SCAN+rVV10 at one k-point, without spin. A cell counts as relaxed if no force is over 0.15 eV/Å. A learned potential proposes how the ions follow a strain or a field, and directions in which it slides are pinned. That can leave one cell's modulus a fifth too high. The moduli are Voigt's averages, an upper bound. Neighbours are counted within 1.32 times the cation's usual distance to its three nearest anions, and their means are over the cations. The mean bond length averages each kind of bond's median. The formation energy is from the elements' crystals and molecules, whose runs had their own cutoff and k-meshes, with no correction. The electrons' responses are plain r²SCAN's. The spectrum is of independent electrons on a finer mesh, with the empty bands raised by HSE06's shift. Tauc's line is fitted where α is 30,000 to 200,000 per cm, and no gap is given where it ends well below the cells' lowest transitions. The index is at 633 nm, from ε∞ in a finite field, with that spectrum's dispersion.", "check_against_measurements": {"summary": "Against measurements on dense films and bulk glasses of oxides and oxynitrides, this method's mean error, and its root-mean-square error in a change, were: density 1% low and 5% (45 cases); Young's modulus 18% low and 21% (29 cases); index 1% high and 3% (34 cases); dielectric constant κ 3% low and 37% (76 cases); Tauc gap 13% low and 23% (31 cases, and 1 with no value). Over amorphous materials of all sorts, they were 1% high and 2% for 50 bond lengths, and 1% high and 13% for 53 coordination numbers. No formation energy or thermal conductivity was compared.", "properties": {"density": {"bar": "met", "least_change_taken_as_resolved": "12%"}, "Young's modulus": {"bar": "missed, with an error in a change of 21% (23% among films), against a bar of 11% and 64% for predicting no change", "least_change_taken_as_resolved": "26%"}, "refractive index": {"bar": "missed, with an error in a change of 4.1% among films, against a bar of 3.5% and 19% for predicting no change", "least_change_taken_as_resolved": "7%"}, "dielectric constant κ": {"bar": "missed, with an error in a change of 37% (45% among films), against a bar of 15% and 90% for predicting no change", "least_change_taken_as_resolved": "57%"}, "Tauc gap": {"bar": "missed, with an error in a change of 23%, against a bar of 9% and 39% for predicting no change", "least_change_taken_as_resolved": "26%"}, "mean bond length": {"bar": "missed, with an error in a change of 2.7% among films, against a bar of 2% and 22% for predicting no change", "least_change_taken_as_resolved": "4%"}, "mean coordination number": {"bar": "missed, with an error in a change of 13% (15% among films), against a bar of 10% and 69% for predicting no change", "least_change_taken_as_resolved": "17%"}}}, "atoms_in_the_cell": {"Mg": 15, "N": 30, "O": 28, "Si": 29}, "density_g_per_cm3": 2.893, "youngs_modulus_gpa": 163.076, "mean_coordination": 4.227, "mean_bond_length_angstrom": 1.852, "formation_energy_ev_per_atom": -1.978, "static_dielectric_constant": 8.506, "refractive_index": 1.813, "tauc_gap_ev": 5.078, "bulk_modulus_gpa": 114.945, "shear_modulus_gpa": 64.531, "electronic_dielectric_constant": 3.212, "hse06_gap_between_levels_at_gamma_ev": 4.28, "failures": [], "structure_from_the_learned_potential": {"cubic_cell_side_angstrom": 10.565, "positions_angstrom": {"Mg": [[8.442, 5.591, 6.42], [6.306, 3.071, 8.093], [7.731, 4.982, 9.799], [3.919, 2.154, 6.453], [3.68, 9.701, 0.741], [4.961, 9.797, 8.646], [1.396, 7.733, 4.644], [3.889, 7.172, 2.48], [0.118, 9.212, 10.092], [3.086, 9.991, 3.913], [6.229, 9.345, 3.125], [7.008, 5.166, 2.828], [2.785, 7.346, 9.659], [1.109, 1.462, 4.521], [7.972, 8.323, 8.001]], "N": [[4.93, 2.464, 1.618], [7.975, 7.687, 5.982], [0.183, 3.252, 8.498], [3.458, 0.53, 7.535], [6.799, 5.463, 5.005], [10.109, 6.974, 4.196], [8.255, 2.013, 7.802], [5.966, 2.743, 6.002], [7.561, 9.115, 1.134], [9.914, 3.938, 6.207], [4.758, 4.025, 3.847], [3.601, 1.513, 4.107], [5.351, 7.366, 6.798], [2.098, 5.095, 7.619], [8.911, 7.703, 9.716], [6.432, 1.023, 3.623], [4.586, 4.853, 6.572], [2.309, 8.279, 2.944], [5.065, 5.391, 1.557], [6.955, 10.034, 8.814], [4.21, 7.769, 0.521], [4.394, 5.727, 9.172], [2.977, 9.008, 5.729], [2.646, 3.765, 2.526], [8.39, 2.286, 4.508], [5.288, 7.857, 4.284], [0.093, 1.241, 6.31], [8.352, 6.515, 1.915], [4.055, 2.916, 8.529], [2.449, 3.532, 5.461]], "O": [[3.385, 8.626, 8.394], [7.514, 3.004, 1.951], [1.905, 1.623, 9.704], [10.08, 6.003, 7.796], [1.074, 9.597, 7.688], [10.381, 9.153, 5.428], [0.425, 5.335, 2.209], [8.949, 4.688, 3.623], [9.098, 9.916, 7.485], [9.284, 0.012, 10.216], [2.199, 4.228, 10.082], [4.265, 0.456, 10.019], [4.556, 10.281, 2.435], [7.036, 0.27, 6.176], [2.955, 6.453, 5.303], [1.28, 0.082, 3.203], [6.889, 5.289, 7.935], [8.297, 9.086, 3.694], [6.595, 3.457, 10.059], [1.728, 9.685, 0.635], [6.669, 6.647, 10.402], [0.901, 7.243, 9.772], [0.284, 3.034, 3.579], [0.458, 2.988, 0.901], [10.258, 8.935, 1.865], [8.911, 0.666, 2.36], [9.592, 5.14, 10.156], [6.871, 0.99, 0.488]], "Si": [[1.079, 2.997, 9.959], [5.05, 6.396, 0.168], [2.943, 4.989, 6.14], [1.298, 9.36, 2.175], [5.344, 5.891, 7.702], [10.489, 10.205, 6.696], [4.333, 4.023, 2.141], [6.416, 2.5, 0.752], [7.814, 0.407, 7.643], [3.263, 4.386, 8.841], [6.456, 7.11, 5.392], [9.826, 2.405, 7.272], [8.851, 9.615, 2.214], [3.247, 3.184, 4.057], [9.57, 3.515, 4.558], [10.082, 6.49, 9.478], [7.72, 10.341, 10.358], [6.937, 1.613, 5.241], [0.975, 3.814, 2.203], [4.095, 7.753, 5.585], [7.961, 7.47, 0.576], [4.838, 1.268, 2.915], [9.662, 6.036, 2.878], [0.43, 4.628, 7.512], [9.151, 8.174, 4.84], [3.39, 1.405, 9.03], [7.882, 1.75, 2.965], [5.622, 4.27, 5.297], [2.701, 9.609, 7.304]]}}, "structure_relaxed_by_dft": {"cubic_cell_side_angstrom": 10.553, "positions_angstrom": {"Mg": [[8.429, 5.581, 6.411], [6.288, 3.073, 8.084], [7.734, 4.965, 9.789], [3.896, 2.153, 6.444], [3.683, 9.706, 0.746], [4.955, 9.763, 8.651], [1.399, 7.719, 4.634], [3.914, 7.174, 2.478], [0.14, 9.218, 10.045], [3.078, 9.98, 3.902], [6.226, 9.34, 3.119], [7.009, 5.148, 2.825], [2.782, 7.363, 9.682], [1.1, 1.441, 4.509], [7.954, 8.305, 7.985]], "N": [[4.923, 2.466, 1.622], [7.973, 7.672, 5.974], [0.183, 3.242, 8.489], [3.446, 0.528, 7.529], [6.789, 5.457, 4.993], [10.104, 6.96, 4.182], [8.236, 2.011, 7.774], [5.94, 2.741, 5.997], [7.554, 9.108, 1.132], [9.905, 3.932, 6.203], [4.728, 4.04, 3.847], [3.584, 1.514, 4.104], [5.352, 7.368, 6.789], [2.095, 5.096, 7.619], [8.899, 7.704, 9.7], [6.418, 1.033, 3.625], [4.577, 4.852, 6.571], [2.316, 8.261, 2.937], [5.07, 5.39, 1.549], [6.947, 10.021, 8.812], [4.241, 7.786, 0.519], [4.39, 5.724, 9.166], [2.957, 9.003, 5.724], [2.635, 3.769, 2.516], [8.381, 2.284, 4.514], [5.282, 7.851, 4.273], [0.091, 1.231, 6.299], [8.331, 6.493, 1.902], [4.055, 2.914, 8.525], [2.432, 3.539, 5.46]], "O": [[3.382, 8.6, 8.381], [7.502, 3.007, 1.956], [1.905, 1.608, 9.696], [10.066, 6.007, 7.777], [1.067, 9.578, 7.7], [10.379, 9.125, 5.435], [0.416, 5.324, 2.185], [8.936, 4.678, 3.614], [9.082, 9.896, 7.479], [9.283, 0.02, 10.205], [2.195, 4.211, 10.076], [4.274, 0.456, 10.009], [4.551, 10.268, 2.436], [7.009, 0.258, 6.174], [2.948, 6.455, 5.303], [1.267, 0.07, 3.186], [6.884, 5.28, 7.923], [8.291, 9.066, 3.687], [6.588, 3.45, 10.046], [1.738, 9.657, 0.619], [6.67, 6.64, 10.373], [0.902, 7.254, 9.754], [0.288, 3.029, 3.573], [0.448, 2.96, 0.902], [10.245, 8.911, 1.849], [8.902, 0.666, 2.365], [9.598, 5.137, 10.135], [6.871, 0.987, 0.503]], "Si": [[1.072, 2.979, 9.947], [5.054, 6.395, 0.162], [2.936, 4.993, 6.139], [1.297, 9.33, 2.159], [5.338, 5.891, 7.695], [10.475, 10.184, 6.696], [4.326, 4.03, 2.139], [6.403, 2.496, 0.753], [7.798, 0.402, 7.636], [3.26, 4.383, 8.836], [6.451, 7.105, 5.38], [9.814, 2.395, 7.266], [8.846, 9.604, 2.206], [3.221, 3.186, 4.053], [9.56, 3.512, 4.555], [10.072, 6.497, 9.459], [7.718, 10.333, 10.347], [6.924, 1.614, 5.248], [0.97, 3.805, 2.191], [4.089, 7.758, 5.578], [7.954, 7.465, 0.572], [4.822, 1.272, 2.916], [9.646, 6.024, 2.866], [0.428, 4.625, 7.508], [9.146, 8.156, 4.835], [3.393, 1.403, 9.02], [7.874, 1.751, 2.971], [5.608, 4.27, 5.291], [2.695, 9.594, 7.302]]}}, "run_times": ["melt and quench on the learned potential PET-MAD-S 1.6 (with VASP's single points, to correct its pressure), 6 runs (100 to 102 atoms): 5,086 to 6,679 s each on 4 vCPUs (AMD EPYC).", "r²SCAN+rVV10 relaxation in VASP, 6 runs (100 to 102 atoms): 227 to 506 s each on 16 vCPUs (AMD EPYC, Intel Xeon).", "r²SCAN response to a field in VASP, 4 runs (100 to 102 atoms): 449 to 1,122 s each on 16 vCPUs (AMD EPYC, Intel Xeon).", "r²SCAN+rVV10 force constants in VASP, 4 runs (100 to 102 atoms): 356 to 577 s each on 16 vCPUs (AMD EPYC).", "r²SCAN+rVV10 elastic constants in VASP, 6 runs (100 to 102 atoms): 601 to 1,084 s each on 16 vCPUs (AMD EPYC, Intel Xeon).", "HSE06 levels in VASP, 4 runs (100 to 102 atoms): 115 to 190 s each on 16 vCPUs (AMD EPYC).", "r²SCAN optical spectrum in VASP, 4 runs (100 to 102 atoms): 376 to 734 s each on 16 vCPUs (AMD EPYC)."]}